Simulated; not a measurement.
{"material": "amorphous Y₀.₆B₀.₄O₁.₅ on Si", "family": "amorphous insulators on silicon, germanium and other cubic channels", "design": {"channel": "Si", "host": "Y", "guest": "B", "share": 0.4, "nitrogen": 0}, "what": "one periodic stack of amorphous Y₀.₆B₀.₄O₁.₅ and Si(001), with two interfaces", "formula": "Y29B19O88Si88", "method": "A stack is periodic, with two abrupt interfaces on Si(001), and has no native oxide, interlayer, hydrogen or fixed charge. The insulator has just enough extra anions to take the electrons of the faces' cut bonds. The insulator was melted and quenched between the faces by the learned potential PET-MAD, with every mass set to 25 u, under restraints that keep the channel whole, its back bonds free of anions, the anions apart and the film unpolarised. Then r²SCAN relaxed it for up to about eight steps at one k-point, with the channel's inner planes held, and lined up the two sides by the potentials at their atoms. The insulator's edges are medians over 6 cells of the glass alone, which PET-MAD quenched and r²SCAN relaxed. They are from PBE0 with 1/ε∞ of exact exchange, in one snapshot of PET-MAD's zero-point and 300 K vibrations. The channel's edges are HSE06's at r²SCAN's lattice, with the valence edge raised as spin–orbit coupling raises r²SCAN's. The code is our DFT code, but for the channel's lattice and spin–orbit shift and the glass's ε∞, which are VASP's.", "check_against_measurements": {"summary": "This method failed its check, against internal photoemission from one group on 12 channels and photoemission from seven groups on silicon. Between channels, a change in the insulator's conduction edge over the channel's valence edge was 0.68 eV off (root mean square), where 0.5 was allowed and predicting no change gives 0.70. A change of insulator was 0.69 eV off for electrons, against 0.64, and 0.87 for holes, against 0.92. Without silica, both were about twice as far off as predicting no change. Against internal photoemission, the conduction edges of insulators other than silica lay 0.5 eV too low on silicon, on average, and 0.5 eV too high on germanium. Barriers for holes were 0.7 eV too high on average, and Al₂O₃'s and HfO₂'s on silicon 0.9 to 2.3 eV too high. Nine of the alloy channels weren't compared, SiGe among them. The channel's gap, which the barrier for electrons subtracts, is unchecked, as are the density, the permittivity and the bonds.", "properties": {}}, "caveats": ["The potential feels no long-range field, and it sets where the ions near the interface end up, and so the interface's dipole. Melting eight pairs again in r²SCAN moved their mean barriers by up to 0.7 eV, and the standard errors leave that out.", "A stack has a gap if r²SCAN gives it over 0.3 eV at its one k-point. The others are averaged in, and the mean is unsound if they are the majority.", "By our own rule, a cell is partly crystallised if its cations' strongest Bragg peak is over half a perfect crystal's. Glassy ones have 0.15 to 0.4 of it, and some lie between.", "The hybrid's gaps of these glasses can miss those of real films by about 2 eV either way. Silica's is 9.9 eV against a measured 8.9 (Afanas'ev and Stesmans, 2000)."], "against_photoemission": "This very pair wasn't compared. In the check's Y₂O₃ on Si, the insulator's conduction edge over the channel's valence edge is 0.13 eV below the median of 2 series of measurements (whose values span 0.4 eV), and the barrier for holes is 0.14 eV below the median of 2 series of measurements (whose values span 0.8 eV). This design may miss by another amount.", "this_stack": {"electron_barrier_ev": 2.377, "hole_barrier_ev": 3.325, "r2scan_gap_at_one_k_point_ev": 1.244}, "mean_of_all_stacks": {"electron_barrier_ev": 2.144, "hole_barrier_ev": 3.558, "percent_with_a_gap": 100.0}, "partly_crystallised": false, "strongest_bragg_peak_of_the_cations": 0.23, "mean_atom_of_the_channel_faces": {"bonds_to_insulator_anions": 2.0, "bonds_to_insulator_cations": 0.0, "bonds_along_the_face": 0.0, "share_with_under_four_bonds": 0.0}, "largest_force_left_ev_angstrom": 0.051, "quench_ps": 13.8, "structure_from_learned_potential": {"lattice_angstrom": [[10.88, 0.0, 0.0], [0.0, 10.88, 0.0], [0.0, 0.0, 30.786]], "sites_fractional": [["Si", 0.9744, 0.97, 0.4504], ["Si", 0.2542, 0.2704, 0.4463], ["Si", 0.973, 0.4927, 0.4389], ["Si", 0.2864, 0.7739, 0.4436], ["Si", 0.4945, 0.9848, 0.4392], ["Si", 0.7668, 0.2818, 0.4477], ["Si", 0.4731, 0.4717, 0.4405], ["Si", 0.763, 0.7647, 0.4398], ["Si", 0.1188, 0.3764, 0.3991], ["Si", 0.3681, 0.1266, 0.4017], ["Si", 0.1267, 0.8756, 0.4038], ["Si", 0.3766, 0.6247, 0.398], ["Si", 0.6233, 0.3713, 0.3984], ["Si", 0.8747, 0.1255, 0.4054], ["Si", 0.6282, 0.8759, 0.3942], ["Si", 0.8689, 0.6278, 0.3943], ["Si", 0.9976, 0.2457, 0.3558], ["Si", 0.2468, 0.0, 0.3559], ["Si", 0.0046, 0.7521, 0.3547], ["Si", 0.247, 0.5004, 0.3544], ["Si", 0.4972, 0.2456, 0.3548], ["Si", 0.7545, 0.0069, 0.3545], ["Si", 0.5013, 0.7478, 0.3528], ["Si", 0.7447, 0.4985, 0.3528], ["Si", 0.125, 0.125, 0.3092], ["Si", 0.375, 0.375, 0.3092], ["Si", 0.125, 0.625, 0.3092], ["Si", 0.375, 0.875, 0.3092], ["Si", 0.625, 0.125, 0.3092], ["Si", 0.875, 0.375, 0.3092], ["Si", 0.625, 0.625, 0.3092], ["Si", 0.875, 0.875, 0.3092], ["Si", 0.0, 0.0, 0.265], ["Si", 0.25, 0.25, 0.265], ["Si", 0.0, 0.5, 0.265], ["Si", 0.25, 0.75, 0.265], ["Si", 0.5, 0.0, 0.265], ["Si", 0.75, 0.25, 0.265], ["Si", 0.5, 0.5, 0.265], ["Si", 0.75, 0.75, 0.265], ["Si", 0.125, 0.375, 0.2209], ["Si", 0.375, 0.125, 0.2209], ["Si", 0.125, 0.875, 0.2209], ["Si", 0.375, 0.625, 0.2209], ["Si", 0.625, 0.375, 0.2209], ["Si", 0.875, 0.125, 0.2209], ["Si", 0.625, 0.875, 0.2209], ["Si", 0.875, 0.625, 0.2209], ["Si", 0.0, 0.25, 0.1767], ["Si", 0.25, 0.0, 0.1767], ["Si", 0.0, 0.75, 0.1767], ["Si", 0.25, 0.5, 0.1767], ["Si", 0.5, 0.25, 0.1767], ["Si", 0.75, 0.0, 0.1767], ["Si", 0.5, 0.75, 0.1767], ["Si", 0.75, 0.5, 0.1767], ["Si", 0.125, 0.125, 0.1325], ["Si", 0.375, 0.375, 0.1325], ["Si", 0.125, 0.625, 0.1325], ["Si", 0.375, 0.875, 0.1325], ["Si", 0.625, 0.125, 0.1325], ["Si", 0.875, 0.375, 0.1325], ["Si", 0.625, 0.625, 0.1325], ["Si", 0.875, 0.875, 0.1325], ["Si", 0.0073, 0.9949, 0.0875], ["Si", 0.2494, 0.2478, 0.0889], ["Si", 0.0001, 0.5038, 0.0871], ["Si", 0.2551, 0.7405, 0.0882], ["Si", 0.5033, 0.0016, 0.0863], ["Si", 0.7549, 0.2431, 0.0882], ["Si", 0.5048, 0.4982, 0.0877], ["Si", 0.7428, 0.7557, 0.0875], ["Si", 0.1365, 0.3795, 0.044], ["Si", 0.3658, 0.1187, 0.0438], ["Si", 0.1255, 0.856, 0.0443], ["Si", 0.3855, 0.6241, 0.0414], ["Si", 0.6241, 0.3624, 0.0453], ["Si", 0.8874, 0.1246, 0.0427], ["Si", 0.6338, 0.8863, 0.0379], ["Si", 0.8606, 0.6256, 0.0447], ["Si", 0.9892, 0.2799, 0.0013], ["Si", 0.2586, 0.9699, 0.0007], ["Si", 0.9791, 0.7503, 0.9993], ["Si", 0.2919, 0.4678, 0.9986], ["Si", 0.4853, 0.2508, 0.0015], ["Si", 0.798, 0.9834, 0.9933], ["Si", 0.4802, 0.7804, 0.9984], ["Si", 0.7585, 0.4743, 0.0013], ["O", 0.534, 0.676, 0.8785], ["O", 0.0174, 0.011, 0.4994], ["O", 0.8885, 0.3939, 0.9915], ["O", 0.7938, 0.0499, 0.9456], ["Y", 0.4104, 0.9314, 0.6447], ["B", 0.8899, 0.2712, 0.8438], ["B", 0.2448, 0.4938, 0.9079], ["Y", 0.5518, 0.3336, 0.6335], ["O", 0.4316, 0.0614, 0.8739], ["O", 0.8725, 0.1051, 0.5702], ["O", 0.5678, 0.5325, 0.7127], ["Y", 0.0607, 0.4377, 0.8138], ["Y", 0.685, 0.5199, 0.5264], ["O", 0.6522, 0.5214, 0.6424], ["O", 0.4027, 0.928, 0.8121], ["O", 0.4005, 0.8708, 0.4585], ["Y", 0.2116, 0.2001, 0.6506], ["B", 0.3168, 0.4263, 0.6525], ["O", 0.537, 0.4536, 0.5721], ["O", 0.8724, 0.5688, 0.8054], ["O", 0.0131, 0.6629, 0.9594], ["O", 0.7064, 0.4992, 0.8482], ["O", 0.8843, 0.7409, 0.5621], ["O", 0.0291, 0.2542, 0.9512], ["O", 0.1401, 0.4952, 0.884], ["Y", 0.9097, 0.4024, 0.6917], ["O", 0.8778, 0.618, 0.8792], ["O", 0.2382, 0.7595, 0.75], ["O", 0.3572, 0.4667, 0.889], ["O", 0.0192, 0.7619, 0.7643], ["B", 0.1379, 0.72, 0.7721], ["O", 0.365, 0.3714, 0.4559], ["O", 0.3841, 0.3271, 0.6785], ["O", 0.3967, 0.3657, 0.982], ["O", 0.4977, 0.6679, 0.7858], ["O", 0.9602, 0.2537, 0.8059], ["O", 0.1305, 0.7714, 0.5698], ["O", 0.2938, 0.7815, 0.6236], ["O", 0.5692, 0.2206, 0.7387], ["Y", 0.044, 0.5924, 0.5457], ["O", 0.2499, 0.3603, 0.8132], ["O", 0.0188, 0.9581, 0.7007], ["B", 0.764, 0.9663, 0.7986], ["O", 0.8549, 0.4886, 0.5625], ["O", 0.5435, 0.281, 0.8775], ["O", 0.3767, 0.5424, 0.6532], ["O", 0.6565, 0.1815, 0.6082], ["Y", 0.9648, 0.7581, 0.834], ["O", 0.0833, 0.8558, 0.636], ["O", 0.5634, 0.7862, 0.6512], ["O", 0.1765, 0.0201, 0.9613], ["O", 0.6669, 0.7799, 0.7197], ["O", 0.1107, 0.1042, 0.5954], ["Y", 0.4947, 0.632, 0.6072], ["O", 0.8889, 0.3468, 0.6221], ["O", 0.6889, 0.7046, 0.4803], ["O", 0.0385, 0.3841, 0.5664], ["B", 0.7642, 0.7771, 0.5599], ["O", 0.8685, 0.3931, 0.4571], ["O", 0.84, 0.015, 0.7675], ["O", 0.2301, 0.5109, 0.9523], ["O", 0.2868, 0.5021, 0.741], ["O", 0.7829, 0.8381, 0.8072], ["Y", 0.8279, 0.1482, 0.6394], ["O", 0.0209, 0.569, 0.4797], ["Y", 0.2856, 0.9705, 0.7506], ["O", 0.7822, 0.5554, 0.7061], ["Y", 0.0202, 0.13, 0.7518], ["B", 0.669, 0.5405, 0.6853], ["B", 0.3052, 0.6594, 0.5251], ["O", 0.187, 0.4286, 0.6753], ["B", 0.4147, 0.0407, 0.8309], ["O", 0.3848, 0.1201, 0.6196], ["O", 0.8686, 0.863, 0.4576], ["O", 0.4106, 0.7075, 0.5423], ["B", 0.4404, 0.1014, 0.5795], ["Y", 0.0209, 0.0653, 0.9246], ["O", 0.3718, 0.8783, 0.9846], ["Y", 0.6252, 0.2392, 0.8113], ["Y", 0.9753, 0.9239, 0.5661], ["O", 0.532, 0.7198, 0.9531], ["O", 0.2458, 0.7147, 0.4898], ["O", 0.9706, 0.2133, 0.6907], ["Y", 0.3734, 0.298, 0.7495], ["O", 0.5165, 0.5049, 0.4889], ["O", 0.6628, 0.6988, 0.5643], ["O", 0.3027, 0.3667, 0.6097], ["Y", 0.5509, 0.8362, 0.5198], ["B", 0.1063, 0.0216, 0.8433], ["O", 0.5734, 0.0146, 0.4829], ["O", 0.7411, 0.34, 0.7589], ["Y", 0.3314, 0.2481, 0.8654], ["B", 0.1086, 0.9348, 0.671], ["Y", 0.6727, 0.1097, 0.5428], ["O", 0.7145, 0.4967, 0.9516], ["O", 0.0682, 0.4554, 0.7387], ["B", 0.8198, 0.5538, 0.8461], ["O", 0.5946, 0.8756, 0.8995], ["B", 0.6734, 0.2808, 0.7264], ["B", 0.6591, 0.8284, 0.6784], ["O", 0.0273, 0.9374, 0.8644], ["O", 0.7153, 0.2596, 0.4963], ["Y", 0.425, 0.685, 0.7167], ["O", 0.1302, 0.0079, 0.8001], ["O", 0.1494, 0.1179, 0.8688], ["O", 0.2218, 0.9875, 0.674], ["O", 0.2548, 0.553, 0.5404], ["Y", 0.3694, 0.3784, 0.54], ["O", 0.2208, 0.1687, 0.731], ["O", 0.1469, 0.6457, 0.8096], ["O", 0.7391, 0.8986, 0.55], ["Y", 0.051, 0.1952, 0.5399], ["B", 0.1814, 0.4662, 0.7186], ["Y", 0.6221, 0.0933, 0.9059], ["O", 0.4892, 0.9839, 0.572], ["B", 0.5539, 0.7621, 0.9112], ["Y", 0.3524, 0.5428, 0.8136], ["O", 0.4052, 0.1466, 0.8048], ["Y", 0.5687, 0.8223, 0.8262], ["O", 0.9296, 0.3718, 0.8678], ["O", 0.2084, 0.2452, 0.4958], ["Y", 0.8605, 0.8434, 0.7264], ["Y", 0.9691, 0.4889, 0.9266], ["Y", 0.6676, 0.5339, 0.7737], ["O", 0.7164, 0.2884, 0.6847], ["O", 0.7906, 0.2025, 0.8553], ["B", 0.1776, 0.7984, 0.6095], ["O", 0.55, 0.1766, 0.963], ["O", 0.6621, 0.0181, 0.8173], ["O", 0.904, 0.8765, 0.9824], ["O", 0.4611, 0.1948, 0.5511], ["O", 0.5016, 0.412, 0.7981], ["O", 0.4257, 0.8897, 0.7127], ["B", 0.9223, 0.4025, 0.5843], ["O", 0.7506, 0.9118, 0.6664], ["Y", 0.5737, 0.4723, 0.9011]]}, "structure_after_r2scan": {"lattice_angstrom": [[10.88, 0.0, 0.0], [0.0, 10.88, 0.0], [0.0, 0.0, 30.786]], "sites_fractional": [["Si", 0.9746, 0.9743, 0.4481], ["Si", 0.2548, 0.2746, 0.4451], ["Si", 0.9732, 0.4946, 0.4379], ["Si", 0.2862, 0.777, 0.4427], ["Si", 0.4944, 0.9879, 0.438], ["Si", 0.7694, 0.2821, 0.4452], ["Si", 0.4754, 0.4741, 0.4391], ["Si", 0.7615, 0.7708, 0.4393], ["Si", 0.1192, 0.3791, 0.3984], ["Si", 0.3673, 0.1289, 0.4016], ["Si", 0.1269, 0.8776, 0.4031], ["Si", 0.377, 0.6272, 0.3978], ["Si", 0.6242, 0.3723, 0.3975], ["Si", 0.8756, 0.1272, 0.4036], ["Si", 0.6276, 0.8796, 0.3933], ["Si", 0.8677, 0.6309, 0.3946], ["Si", 0.9992, 0.2476, 0.3549], ["Si", 0.2479, 0.0009, 0.3553], ["Si", 0.0044, 0.7528, 0.3544], ["Si", 0.2485, 0.5015, 0.3539], ["Si", 0.4973, 0.2463, 0.3543], ["Si", 0.7554, 0.0075, 0.3534], ["Si", 0.5019, 0.749, 0.3523], ["Si", 0.746, 0.4999, 0.3525], ["Si", 0.125, 0.125, 0.3092], ["Si", 0.375, 0.375, 0.3092], ["Si", 0.125, 0.625, 0.3092], ["Si", 0.375, 0.875, 0.3092], ["Si", 0.625, 0.125, 0.3092], ["Si", 0.875, 0.375, 0.3092], ["Si", 0.625, 0.625, 0.3092], ["Si", 0.875, 0.875, 0.3092], ["Si", 0.0, 0.0, 0.265], ["Si", 0.25, 0.25, 0.265], ["Si", 0.0, 0.5, 0.265], ["Si", 0.25, 0.75, 0.265], ["Si", 0.5, 0.0, 0.265], ["Si", 0.75, 0.25, 0.265], ["Si", 0.5, 0.5, 0.265], ["Si", 0.75, 0.75, 0.265], ["Si", 0.125, 0.375, 0.2209], ["Si", 0.375, 0.125, 0.2209], ["Si", 0.125, 0.875, 0.2209], ["Si", 0.375, 0.625, 0.2209], ["Si", 0.625, 0.375, 0.2209], ["Si", 0.875, 0.125, 0.2209], ["Si", 0.625, 0.875, 0.2209], ["Si", 0.875, 0.625, 0.2209], ["Si", 0.0, 0.25, 0.1767], ["Si", 0.25, 0.0, 0.1767], ["Si", 0.0, 0.75, 0.1767], ["Si", 0.25, 0.5, 0.1767], ["Si", 0.5, 0.25, 0.1767], ["Si", 0.75, 0.0, 0.1767], ["Si", 0.5, 0.75, 0.1767], ["Si", 0.75, 0.5, 0.1767], ["Si", 0.125, 0.125, 0.1325], ["Si", 0.375, 0.375, 0.1325], ["Si", 0.125, 0.625, 0.1325], ["Si", 0.375, 0.875, 0.1325], ["Si", 0.625, 0.125, 0.1325], ["Si", 0.875, 0.375, 0.1325], ["Si", 0.625, 0.625, 0.1325], ["Si", 0.875, 0.875, 0.1325], ["Si", 0.0053, 0.9966, 0.0876], ["Si", 0.2497, 0.2469, 0.0893], ["Si", 0.999, 0.5044, 0.0874], ["Si", 0.2533, 0.742, 0.0884], ["Si", 0.5033, 0.0005, 0.0862], ["Si", 0.7534, 0.2446, 0.0883], ["Si", 0.5036, 0.4987, 0.0876], ["Si", 0.7436, 0.7549, 0.0874], ["Si", 0.1319, 0.3766, 0.0452], ["Si", 0.3648, 0.1177, 0.0442], ["Si", 0.1241, 0.8589, 0.0449], ["Si", 0.3803, 0.6225, 0.0413], ["Si", 0.6234, 0.3637, 0.045], ["Si", 0.8833, 0.1251, 0.0425], ["Si", 0.6317, 0.8828, 0.0374], ["Si", 0.8623, 0.6265, 0.0442], ["Si", 0.9872, 0.2792, 0.0011], ["Si", 0.2583, 0.9697, 0.001], ["Si", 0.9795, 0.7556, 0.9995], ["Si", 0.2838, 0.4646, 0.9999], ["Si", 0.4818, 0.2516, 0.0025], ["Si", 0.7935, 0.9838, 0.9935], ["Si", 0.4763, 0.7767, 0.9984], ["Si", 0.7595, 0.4751, 0.0016], ["O", 0.5155, 0.6762, 0.8769], ["O", 0.0166, 0.0176, 0.4972], ["O", 0.8888, 0.3947, 0.9902], ["O", 0.7838, 0.0472, 0.9453], ["Y", 0.4134, 0.9413, 0.6435], ["B", 0.8909, 0.2857, 0.844], ["B", 0.2402, 0.4979, 0.9091], ["Y", 0.5457, 0.3327, 0.629], ["O", 0.4239, 0.0636, 0.8731], ["O", 0.8845, 0.1027, 0.5721], ["O", 0.5564, 0.5534, 0.7148], ["Y", 0.0597, 0.4531, 0.8134], ["Y", 0.6856, 0.53, 0.5257], ["O", 0.6358, 0.5269, 0.6441], ["O", 0.3987, 0.9423, 0.808], ["O", 0.4018, 0.8728, 0.4575], ["Y", 0.2277, 0.2183, 0.6494], ["B", 0.3227, 0.4443, 0.6549], ["O", 0.5384, 0.4662, 0.5707], ["O", 0.8649, 0.5754, 0.8061], ["O", 0.0164, 0.6747, 0.9581], ["O", 0.7018, 0.503, 0.8496], ["O", 0.8772, 0.7368, 0.5573], ["O", 0.0302, 0.2506, 0.9516], ["O", 0.1425, 0.5166, 0.8828], ["Y", 0.8883, 0.4, 0.6955], ["O", 0.873, 0.6239, 0.88], ["O", 0.2227, 0.7715, 0.7484], ["O", 0.3542, 0.4674, 0.8924], ["O", 0.0065, 0.7724, 0.7656], ["B", 0.1262, 0.7322, 0.7724], ["O", 0.3661, 0.3754, 0.4543], ["O", 0.3935, 0.3506, 0.6809], ["O", 0.3909, 0.3656, 0.9834], ["O", 0.4881, 0.6791, 0.787], ["O", 0.9586, 0.2705, 0.8054], ["O", 0.1206, 0.7754, 0.5692], ["O", 0.29, 0.8014, 0.6198], ["O", 0.5588, 0.2239, 0.7418], ["Y", 0.0399, 0.5905, 0.5459], ["O", 0.2472, 0.3712, 0.8156], ["O", 0.0322, 0.9676, 0.7021], ["B", 0.7587, 0.9769, 0.8015], ["O", 0.848, 0.485, 0.564], ["O", 0.5388, 0.2847, 0.8785], ["O", 0.365, 0.5684, 0.6563], ["O", 0.6629, 0.1886, 0.6039], ["Y", 0.9537, 0.767, 0.8353], ["O", 0.082, 0.8814, 0.6323], ["O", 0.5744, 0.8091, 0.6456], ["O", 0.1785, 0.0184, 0.9607], ["O", 0.6785, 0.8004, 0.7145], ["O", 0.1414, 0.1357, 0.5939], ["Y", 0.494, 0.6401, 0.608], ["O", 0.8887, 0.3521, 0.6256], ["O", 0.6857, 0.7136, 0.4802], ["O", 0.0359, 0.3893, 0.5688], ["B", 0.7593, 0.779, 0.5574], ["O", 0.8698, 0.3934, 0.4552], ["O", 0.8374, 0.0268, 0.7715], ["O", 0.2145, 0.4998, 0.9534], ["O", 0.2747, 0.5118, 0.7428], ["O", 0.7723, 0.8478, 0.8089], ["Y", 0.8206, 0.1433, 0.641], ["O", 0.0187, 0.5674, 0.4801], ["Y", 0.2762, 0.9771, 0.7475], ["O", 0.7693, 0.56, 0.7065], ["Y", 0.0209, 0.1448, 0.7538], ["B", 0.6552, 0.5504, 0.6867], ["B", 0.3016, 0.6645, 0.5244], ["O", 0.1893, 0.4338, 0.6755], ["B", 0.4084, 0.0515, 0.8294], ["O", 0.4094, 0.1386, 0.6226], ["O", 0.8689, 0.8675, 0.4574], ["O", 0.4078, 0.71, 0.5418], ["B", 0.4502, 0.1153, 0.5801], ["Y", 0.0192, 0.0631, 0.9264], ["O", 0.3705, 0.877, 0.9845], ["Y", 0.6224, 0.2499, 0.8128], ["Y", 0.9642, 0.9205, 0.5595], ["O", 0.5209, 0.7133, 0.9521], ["O", 0.2434, 0.7222, 0.4894], ["O", 0.9406, 0.2098, 0.6958], ["Y", 0.3682, 0.3106, 0.7516], ["O", 0.5187, 0.5047, 0.4879], ["O", 0.6566, 0.7061, 0.5637], ["O", 0.3206, 0.3854, 0.6112], ["Y", 0.5434, 0.8436, 0.5196], ["B", 0.103, 0.0288, 0.8434], ["O", 0.5729, 0.0175, 0.4819], ["O", 0.7301, 0.3493, 0.757], ["Y", 0.3254, 0.252, 0.8674], ["B", 0.1133, 0.9533, 0.6687], ["Y", 0.6802, 0.1122, 0.5406], ["O", 0.7127, 0.5008, 0.9523], ["O", 0.0599, 0.4544, 0.7373], ["B", 0.8148, 0.5584, 0.8473], ["O", 0.5811, 0.8729, 0.8997], ["B", 0.6588, 0.2845, 0.7263], ["B", 0.6672, 0.8496, 0.6737], ["O", 0.0223, 0.9448, 0.8639], ["O", 0.7216, 0.2547, 0.494], ["Y", 0.4011, 0.6865, 0.7182], ["O", 0.1287, 0.0167, 0.8003], ["O", 0.1455, 0.1234, 0.8695], ["O", 0.2268, 0.0059, 0.6707], ["O", 0.2508, 0.5573, 0.5389], ["Y", 0.3739, 0.3903, 0.5374], ["O", 0.2188, 0.1814, 0.7304], ["O", 0.1398, 0.6586, 0.8094], ["O", 0.74, 0.9024, 0.5482], ["Y", 0.0561, 0.2024, 0.5405], ["B", 0.1743, 0.4704, 0.7185], ["Y", 0.6131, 0.0928, 0.9064], ["O", 0.4885, 0.9959, 0.5707], ["B", 0.5392, 0.7592, 0.9104], ["Y", 0.3515, 0.5532, 0.8193], ["O", 0.3993, 0.1618, 0.8064], ["Y", 0.5582, 0.8325, 0.8266], ["O", 0.9342, 0.3842, 0.8684], ["O", 0.209, 0.2528, 0.4948], ["Y", 0.8618, 0.8673, 0.7265], ["Y", 0.9729, 0.5003, 0.9274], ["Y", 0.6596, 0.5448, 0.7745], ["O", 0.6958, 0.2877, 0.6839], ["O", 0.7909, 0.219, 0.8548], ["B", 0.1729, 0.8155, 0.6068], ["O", 0.5418, 0.1787, 0.9625], ["O", 0.6579, 0.0302, 0.821], ["O", 0.9038, 0.8813, 0.9824], ["O", 0.4651, 0.2093, 0.5515], ["O", 0.4972, 0.4243, 0.7996], ["O", 0.4161, 0.8874, 0.7107], ["B", 0.919, 0.4047, 0.5872], ["O", 0.7564, 0.9402, 0.6631], ["Y", 0.5705, 0.4744, 0.9033]]}, "definitions": "The barrier for holes is the channel's valence edge less the insulator's, and that for electrons is the insulator's conduction edge less the channel's. By our own rule, the glass's valence edge passes over one filled level for every 20 anions, which in oxides usually puts it 0.2 to 0.7 eV under the highest, and with nitrogen can put it further. Its conduction edge passes over up to as many empty levels that are spread over fewer than ten atoms.", "run_times": ["r²SCAN and HSE06 on the channel's crystal in our DFT code (8 atoms): 26 s on 16 vCPUs (Intel Xeon).", "melt, quench and vibrations of the glass with PET-MAD, 6 runs (110 atoms): 1,364 to 1,529 s each on 4 vCPUs (Intel Xeon).", "r²SCAN relaxation of the glass in our DFT code, 6 runs (110 atoms): 277 to 984 s each on 16 vCPUs (AMD EPYC, Intel Xeon).", "levels of the glass in our DFT code, once with HSE06 and twice with dielectric-dependent PBE0, 6 runs (110 atoms): 266 to 336 s each on 16 vCPUs (AMD EPYC).", "melt and quench of the insulator on the channel with PET-MAD, 10 runs (224 atoms): 528 to 1,653 s each on 16 vCPUs (AMD EPYC, Intel Xeon).", "r²SCAN relaxation of the stack in our DFT code, 10 runs (224 atoms): 111 to 186 s each on 16 vCPUs (AMD EPYC, Intel Xeon)."]}